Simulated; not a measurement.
{"formula": "Fe6CoIr5", "space_group": "Immm", "property": "relaxed structure and formation energy", "method": {"name": "r²SCAN", "program": "dft", "known_error": "On magnetic metals in our tests, it missed measured formation enthalpies by 0.08 eV per atom and volumes by 2% on average. Its competing phases and elements may have used any of our builds. Put on one zero, their energies agreed within 0.13 meV per atom in nine of ten, but about one magnetic run in fifty ended in another state."}, "notes": ["A learned potential took the relaxation's first steps, and DFT finished it. No distortion of lower symmetry was looked for, except any that an order of spins or orbitals brings, so the crystal may be unstable against one.", "The values with spin–orbit coupling rest on a further run, with no atom moved and the spins started along c. All the others leave it out.", "The hull is built from a list of measured and predicted phases of these elements, in the same method. Most of those were relaxed by a learned potential and then loosely by DFT, which in a few left the potential's cell as it was.", "In our tests the cohesive energies of 22 transition metals missed by 0.4 eV per atom on average, and a compound carries its elements' errors in proportion.", "The states at the Fermi level are averaged over about 0.1 eV.", "A label such as Fe1 counts that element's sites, in the structure's order.", "The formation energy is relative to ferromagnetic bcc Fe, ferromagnetic fcc Co (lower in r²SCAN than its usual form) and fcc Ir.", "Our list of phases has no other structure of this formula, so none was compared.", "r²SCAN puts the magnetic metals Cr, Fe and Co too low in energy beside many of their compounds, so one that has been made can seem unstable, most of all where that element is among its competing phases. In our tests, the formation energies of CoSb, Co₂P, Zr₂Co, HfCo₂, FeGe, FeSi and Cr₃Si lay about 0.1 to 0.2 eV per atom above measured ones, but those of Pt's alloys with Cr or Fe (CrPt₃, FePt, FePt₃ and Fe₃Pt) lay about as far below.", "The magnetic orders were compared without spin–orbit coupling, which is strong on Ir, and can change which is lowest.", "r²SCAN can give a metal moments that are too large, or that the real one lacks, and can choose the wrong order."], "caution": "Some of these results are doubtful; see the notes after them.", "values": {"formation_energy_eV_per_atom": -0.155, "energy_above_hull_meV_per_atom": 48, "cohesive_energy_eV_per_atom": 5.85, "band_gap_eV": 0.0, "states_at_fermi_level_per_eV_per_atom": 0.78, "unenhanced_sommerfeld_coefficient_mJ_per_K2_per_mol_of_atoms": 1.84, "density_g_per_cm3": 14.1, "volume_Å3_per_atom": 13.3, "magnetic_order": "ferromagnetic", "kind_of_order_is_decided_in_this_method": true, "net_moment_μB_per_formula_unit": 26.63, "formation_energy_with_spin_orbit_eV_per_atom": -0.149, "band_gap_with_spin_orbit_eV": 0.0, "states_at_fermi_level_with_spin_orbit_per_eV_per_atom": 0.74, "dimensions_of_bonding": 3, "is_polar": false, "nearest_neighbours_Å": {"Fe–Co": 2.54, "Fe–Ir": 2.56}, "neighbours": {"Fe1": "2 Co at 2.56 Å, 6 Ir (2 at 2.56, 2 at 2.60 and 2 at 2.62 Å) and 5 Fe (1 at 2.88 and 4 at 2.96 Å)", "Fe2": "1 Co at 2.54 Å, 7 Ir at 2.57 to 2.62 Å and 6 Fe (1 at 2.93, 2 at 2.96 and 3 at 3.04 Å)", "Co": "8 Fe (4 at 2.54 and 4 at 2.56 Å) and 6 Ir (2 at 2.98 and 4 at 2.99 Å)", "Ir1": "8 Fe (4 at 2.57 and 4 at 2.62 Å), 4 Ir at 2.97 Å and 2 Co at 2.98 Å", "Ir2": "8 Fe (2 at 2.56, 4 at 2.57 and 2 at 2.62 Å), 4 Ir (2 at 2.98 and 2 at 2.99 Å) and 2 Co at 2.99 Å", "Ir3": "8 Fe (6 at 2.60 and 2 at 2.61 Å) and 6 Ir (2 at 2.97, 2 at 2.98 and 2 at 2.99 Å)"}, "lowest_mixture_of_other_formulas": [{"formula": "FeIr", "space_group": "Pm-3m", "share_of_atoms": 0.833, "formation_energy_eV_per_atom": -0.2, "structure_is_by_analogy": true}, {"formula": "FeCo", "space_group": "Pm-3m", "share_of_atoms": 0.167, "formation_energy_eV_per_atom": -0.219, "structure_is_from": "the Materials Project"}], "energy_above_that_mixture_meV_per_atom": 48}, "structure": {"cell": {"a": 4.226, "b": 5.966, "c": 12.659}, "sites": [["Fe", "4g", 0, 0.2415, 0], ["Fe", "8l", 0, 0.2546, 0.3363], ["Co", "2b", 0, 0.5, 0.5], ["Ir", "2c", 0.5, 0.5, 0], ["Ir", "4i", 0, 0, 0.1673], ["Ir", "4j", 0.5, 0, 0.3346]], "relaxed_in": "r²SCAN", "before_relaxation": {"source": "a calculated one from the Alexandria database", "space_group": "Immm", "cell": {"a": 3.744, "b": 7.279, "c": 11.257}, "sites": [["Fe", "4g", 0, 0.2463, 0], ["Fe", "8l", 0, 0.253, 0.336], ["Co", "2b", 0, 0.5, 0.5], ["Ir", "2c", 0.5, 0.5, 0], ["Ir", "4i", 0, 0, 0.1614], ["Ir", "4j", 0.5, 0, 0.3316]]}}, "notes_on_the_results": {"notes": ["The crystal's relaxation moved far from the starting structure.", "A non-collinear magnetic order, of which none was calculated, is likely to be lower."]}, "run_times": {"relaxation_and_ground_state": ["The learned potential PET-OMat, first guess at the structure, which DFT may not use (12 atoms): 8 s on 4 vCPUs (AMD EPYC).", "r²SCAN single point, 2 runs (12 atoms): 19 s (320 k-points, light settings) and 20 s (72 k-points, spin-polarised) on 4 vCPUs (Intel Xeon).", "r²SCAN single point, 29 runs (spin-polarised): from 7 s (12 atoms, 320 k-points, light settings) to 3.5 min (48 atoms, 108 k-points, light settings) on 16 vCPUs, summing to 20 min.", "r²SCAN relaxation, 4 runs (spin-polarised): from 25 s (12 atoms, 243 k-points, 4 steps) to 2.4 min (24 atoms, 150 k-points, 7 steps) on 16 vCPUs (Intel Xeon), summing to 4.3 min.", "r²SCAN single point (12 atoms, 288 k-points, spin-polarised, light settings): 44 s on 16 vCPUs (Intel Xeon).", "r²SCAN single point with band energies (12 atoms, 540 k-points, bands at 233 k-points, spin-polarised): 79 s on 16 vCPUs (Intel Xeon).", "r²SCAN single point with density of states (12 atoms, 135 k-points, 1,080-point k-mesh for the density of states, spin-polarised): 23 s on 16 vCPUs (Intel Xeon).", "r²SCAN+SOC single point with density of states (12 atoms, 135 k-points, 1,080-point k-mesh for the density of states): 85 s on 16 vCPUs (Intel Xeon).", "Together these used 7.5 vCPU-hours."]}}